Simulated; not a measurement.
{"formula": "AgCr2O6", "space_group": "P-1", "property": "effective masses", "method": {"name": "r²SCAN+U without spin–orbit coupling or phonons, as the bare bands' conductivity masses, averaged over each edge's carriers at 300 K", "program": "The DFT code and BoltzTraP2 26.3.1"}, "notes": ["A carrier's mass is the harmonic mean over directions.", "The distance to the next band is the least at one k-point, among the states within 0.1 eV of the edge.", "A density-of-states mass is that of one band with both spins which would hold as many carriers.", "The moments are held in their order, which a real crystal may have lost at 300 K. Another order, even of nearly the same energy, can halve or double a heavy mass.", "These masses can depend strongly on the U, and with the same U two codes differed by a quarter in one of our tests. Real carriers in such a crystal may hop as small polarons, which are left out.", "Coordinates of k are in the reciprocal axes of the conventional cell.", "The remaining notes are on the crystal's structure and ground state.", "r²SCAN+U can choose the wrong magnetic order, or give one to a crystal that really has none."], "caution": "Some of these results are doubtful; see the notes after them.", "structure": {"cell": {"a": 5.581, "b": 7.108, "c": 7.19, "alpha": 83.53, "beta": 76.65, "gamma": 76.24}, "sites": [["Ag", "2i", 0.2455, 0.0983, 0.4012], ["Cr", "2i", 0.2296, 0.1944, 0.8879], ["Cr", "2i", 0.2743, 0.6129, 0.2838], ["O", "2i", 0.0456, 0.628, 0.1578], ["O", "2i", 0.1739, 0.7743, 0.4407], ["O", "2i", 0.18, 0.0949, 0.1018], ["O", "2i", 0.325, 0.4013, 0.39], ["O", "2i", 0.3297, 0.0523, 0.7113], ["O", "2i", 0.4549, 0.3458, 0.8636]], "relaxed_in": "r²SCAN+U (U = 1 eV on Cr)", "starting_structure": "a calculated one from the Alexandria database"}, "values": {"electron_mass_mₑ": 5.1, "electron_masses_by_direction_mₑ": {"at 9° from [1−10]": 3.0, "at 24° from the normal to the ab plane": 5.2, "at 13° from [111]": 14}, "electron_density_of_states_mass_mₑ": 5.1, "effective_density_of_conduction_states_at_300_K_per_cm3": 2.9e+20, "conduction_bottom_at": "near k = (0.17, 0.23, −0.34)", "distance_to_the_next_conduction_band_of_its_spin_eV": 0.01, "distance_to_the_conduction_bottom_of_the_other_spin_eV": 0.23, "hole_mass_mₑ": 3.3, "hole_masses_by_direction_mₑ": {"at 3° from c": 1.4, "at 5° from [1−10]": 7.1, "at 20° from [110]": 13}, "hole_density_of_states_mass_mₑ": 3.6, "effective_density_of_valence_states_at_300_K_per_cm3": 1.7e+20, "valence_top_at": "near k = (−0.28, 0.22, 0.02)", "distance_to_the_next_valence_band_of_its_spin_eV": 0.06, "distance_to_the_valence_top_of_the_other_spin_eV": 0.85}, "ground_state": {"method": "r²SCAN+U", "program": "dft", "energy_above_hull_meV_per_atom": 77, "magnetic_order": "ferromagnetic", "kind_of_order_is_decided_in_this_method": false}, "notes_on_the_results": {"notes": ["HSE06 puts the conduction bottom at zone-boundary point k = (0, 0, 0.5), so the electrons' masses may differ from these.", "The gap of these bands, 0.59 eV, is well under HSE06's, 1.77, but HSE06 can overstate the gaps of such compounds, so either may be the nearer.", "The real crystal may be a metal, without these band edges.", "The remaining notes are on the crystal's structure and ground state.", "The magnetic order is undecided, since the lowest states are too close to rank with confidence.", "The gap depends on the order: in r²SCAN+U and on the same k-points, another state, with opposed spins and no net moment, has a gap that is 0.11 eV wider.", "In our tests on oxides of tetravalent or pentavalent Cr, so narrow a gap in r²SCAN with a U was typically a quarter of HSE06's. So it may be several times too narrow, though the only one that we could set against measurement was too wide."], "on_the_method": {"known_error": "We have no test on magnets or on bands as narrow as its electrons' and holes', whose masses depend strongly on the functional and the U, and whose real carriers often hop as small polarons."}}, "run_times": {"this_property": ["r²SCAN+U single point with band energies, 6 runs (18 atoms, 240 k-points, spin-polarised): from 43 s (bands at 2 k-points) to 80 s (bands at 46 k-points) on 16 vCPUs (AMD EPYC), summing to 6.4 min.", "BoltzTraP2, band interpolation and Boltzmann transport (18 atoms, 9 bands, 411 irreducible k-points): 8 s on 4 vCPUs (Intel Xeon).", "Together these used 1.7 vCPU-hours."]}}